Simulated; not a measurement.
{"formula": "Cu3N", "space_group": "Pm-3m", "property": "shifts of the vibrations at Γ with pressure", "method": {"name": "harmonic modes at Γ, from force constants by perturbation theory in r²SCAN, in cells with 1% less and more volume, with the shape and atoms relaxed", "program": "The DFT code, with our own scripts for the modes and their slopes", "known_error": "In our tests on 14 insulators without moments, half of 62 measured slopes, all under 10 cm⁻¹ per GPa, were met within 0.4, and nine in ten within 1.1."}, "notes": ["A Grüneisen parameter is −d ln ν/d ln V, and a slope is that times the frequency over the bulk modulus, both at zero pressure and 0 K.", "In our tests, two codes' Grüneisen parameters differed by up to 0.15 for lines above 170 cm⁻¹, and mostly by up to 0.4 for those from 90 to 150, and none under 90 was compared. For a line near 90 cm⁻¹ that pressure softens fast, they were −5.9 and −4.4.", "Polar modes are taken at their transverse frequencies."], "caution": "The crystal's structure or ground state is in some doubt; see the notes after the results.", "structure": {"cell": {"a": 3.788}, "sites": [["Cu", "3c", 0, 0.5, 0.5], ["N", "1b", 0.5, 0.5, 0.5]], "relaxed_in": "r²SCAN", "starting_structure": "a measured one from the Crystallography Open Database"}, "values": {"highest_mode_slope_cm-1_per_GPa": 9.2, "highest_mode_gruneisen_parameter": 1.78, "least_gruneisen_parameter_of_modes_from_50_cm-1": 0.0, "modes": [{"frequency_cm-1": 93, "symmetry": "T2u", "allowed_in": "neither Raman nor infrared", "gruneisen_parameter": 0.0, "slope_cm-1_per_GPa": 0.0, "kinetic_energy_and_motion": "Cu 100%"}, {"frequency_cm-1": 158, "symmetry": "T1u", "allowed_in": "infrared", "gruneisen_parameter": 0.8, "slope_cm-1_per_GPa": 1.0, "kinetic_energy_and_motion": "Cu 89%"}, {"frequency_cm-1": 668, "symmetry": "T1u", "allowed_in": "infrared", "gruneisen_parameter": 1.78, "slope_cm-1_per_GPa": 9.2, "kinetic_energy_and_motion": "N 82%, Cu 18%; stretches Cu–N"}], "bulk_modulus_GPa": 129}, "measured": ["Measured: bulk modulus 114 GPa (powder, synchrotron X-ray diffraction in a diamond anvil cell)."], "ground_state": {"method": "r²SCAN", "program": "dft", "energy_above_hull_meV_per_atom": 242, "magnetic_order": "none"}, "notes_on_the_results": {"notes": ["A separate calculation of its harmonic spectrum, by frozen waves, found no imaginary mode at its own wavevectors.", "The remaining notes are on the crystal's structure and ground state.", "Learned potentials relaxed some other structures of this formula and put them higher, and DFT didn't calculate them, so one may still be lower.", "In r²SCAN, a gap as narrow as this crystal's is often half the real one, or less."]}, "run_times": {"this_property": ["r²SCAN relaxation in a fixed cell, 3 runs (4 atoms, 686 k-points, 1 step): 5 to 8 s each on 4 vCPUs (AMD EPYC), summing to 21 s.", "r²SCAN DFPT Γ-point phonons with their ground state (4 atoms, 500 k-points): 10 s on 4 vCPUs (AMD EPYC).", "r²SCAN DFPT Γ-point phonons with their ground state, 2 runs (4 atoms, 500 k-points): 12 to 13 s each on 4 vCPUs (AMD EPYC).", "Together these used 3.7 vCPU-minutes."]}}